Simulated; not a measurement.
{"formula": "Pb2MnPuO6", "space_group": "C2/m", "property": "refractive index and optical absorption", "method": {"name": "r²SCAN+U by independent particles, moved to HSE06's gap, without excitons, local fields, phonons or spin–orbit coupling", "program": "dft", "known_error": "We have no test on magnets, and in our tests on 54 other crystals with direct gaps over 1.2 eV, it missed the refractive index measured below the gap by 3% on average."}, "notes": ["Spin–orbit coupling, which is left out, splits a partly filled f shell, and may change the gap and this spectrum markedly.", "The onsets share the error of HSE06's gap. We have no test on such magnets, and in our tests on four magnetic dioxides of actinides HSE06 missed the measured gap by 0.3 eV on average.", "The remaining notes are on the crystal's structure and ground state.", "A partly filled 5f shell has several states in r²SCAN, and a calculation can end in one that is up to 0.1 eV per atom above the lowest, with another gap and another ranking of the magnetic orders.", "r²SCAN puts the filled 5f levels of plutonium too high and the empty ones too low, so the real gap may be much wider than r²SCAN's, as it was by 1.5 to 2 eV in our tests of three dioxides.", "r²SCAN+U can choose the wrong magnetic order, or give one to a crystal that really has none."], "caution": "The crystal's structure or ground state is in some doubt; see the notes after the results.", "values": {"refractive_index_at_long_wavelengths": 2.38, "electronic_permittivity": 5.65, "refractive_index_at_589_nm": 2.49, "refractive_index_at_589_nm_by_polarisation": {"at 41° from c": 2.36, "at 40° from b": 2.48, "at 18° from a": 2.62}, "birefringence_at_long_wavelengths": 0.227, "birefringence_at_589_nm": 0.258, "abbe_number": 13, "onset_of_direct_absorption_at_1_per_μm_eV": 2.84, "onset_above_band_gap_eV": 0.12, "onset_of_direct_absorption_at_10_per_μm_eV": 3.25, "direct_absorption_at_589_nm_per_μm": 0, "efficiency_of_an_ideal_solar_cell_0.5_μm_thick_by_direct_absorption_percent": 6.3}, "structure": {"cell": {"a": 9.909, "b": 5.718, "c": 6.038, "beta": 123.43}, "sites": [["Pb", "4i", 0.262, 0, 0.8064], ["Mn", "2a", 0, 0, 0], ["Pu", "2d", 0, 0.5, 0.5], ["O", "4i", 0.2724, 0, 0.3422], ["O", "8j", 0.0552, 0.2368, 0.8324]], "relaxed_in": "r²SCAN+U (U = 1.7 eV on Mn)", "starting_structure": "a calculated one from the Alexandria database"}, "ground_state": {"method": "r²SCAN+U", "program": "dft", "energy_above_hull_meV_per_atom": 95, "magnetic_order": "antiferromagnetic"}, "notes_on_the_results": {"notes": ["Every transition is moved up by 1.45 eV, which makes the least direct gap 2.80 eV, as in HSE06. The band gap in HSE06 is 2.72 eV, and without phonons nothing is absorbed between the two.", "The transition across r²SCAN+U's least direct gap is forbidden or nearly so: its Kane energy 2|p|²/m is under 0.01 eV. No transition at that point up to 3.0 eV higher has a mean Kane energy of 1 eV.", "The polarisations' onsets lie close together: their spread, from where one reaches 1 per μm to where all do, is 0.06 eV.", "Up to 10 eV, the mean ε₂, smoothed by 0.1 eV, has peaks of 1.4 at 3.2 eV, 6.2 at 5.4 eV and 7.6 at 7.1 eV.", "Sunlight (AM1.5G) offers 3.8 mA/cm² above the band gap of 2.72 eV, of which a film 500 nm thick on a mirror, with no reflection at its front, absorbs 2.8 by direct transitions. With only the radiative loss of a perfect absorber with that gap, a film's efficiency would be 6.3%. That is as uncertain as the absorption near the edge.", "The shift exceeds the gap that it corrects, so the strength of the absorption near the edge is uncertain. Where that absorption is strong, the index is uncertain too, even at long wavelengths. In a magnet one shift for all transitions is crude, and those within an ion's own shell, which colour many such crystals, are missing. Its magnetic order, with its orbitals, has less symmetry than the given structure, and so adds to any difference between polarisations. Domains, or warmth, would average that part out. With Pb and Pu, spin–orbit coupling could lower the edge by anything from almost nothing to about 1.2 eV, and no value from this spectrum is corrected for that. If p, d or f levels of Pb and Pu form a band edge, spin–orbit coupling mixes them, which can brighten a weak or forbidden transition, though not one that parity forbids. r²SCAN+U misplaces the f levels of Pu, so the transitions from or to them are unreliable.", "The remaining notes are on the crystal's structure and ground state.", "The ground state's moments on plutonium are the spins alone, without the orbital moments that spin–orbit coupling brings. The real moments on plutonium, and their order, may be quite different, or they may vanish."]}, "run_times": {"this_property": ["HSE06 single point with band energies, 2 runs (20 atoms, 24 k-points, bands at 5 k-points, spin-polarised): 11 to 19 min each on 16 vCPUs (Intel Xeon).", "PBEsol+U single point, 2 runs (20 atoms, 8 k-points, spin-polarised): 21 to 73 s each on 4 vCPUs (Intel Xeon).", "PBEsol+U search for the lowest filling of the orbitals (20 atoms, 8 k-points, spin-polarised, light settings): 2.2 min on 4 vCPUs (Intel Xeon).", "r²SCAN+U single point with independent-particle optics, 2 runs (20 atoms, 150 k-points, spin-polarised): 4.1 min (1 k-point for the optics, 61 empty bands) and 54 min (95 empty bands, k·p interpolation between the k-points) on 16 vCPUs (Intel Xeon).", "Together these used 24 vCPU-hours."]}}